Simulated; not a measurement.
{"formula": "CaSeO4", "space_group": "Cmce", "property": "vacancy", "of": {"defect": "Se vacancy", "charge": 0}, "method": {"name": "r²SCAN supercell, relaxed in a fixed cell", "program": "dft", "known_error": "In 25 pure metals the vacancy's energy was 0.3 eV from the measured one on average and up to 1.1 eV off, and five vacancies other than O's in compounds with a gap were 0.2 to 1.1 eV too low; no alloy or metallic compound was checked, and of magnetic compounds only two oxides, whose O vacancies were 0.3 and 0.9 eV too high."}, "notes": ["It is in a supercell of 96 atoms that repeats every 10.3 Å.", "In the compound the chemical potential of Se is at most its element's, and wherever it is lower, the vacancy costs less by as much.", "Only the neutral defect was calculated, though in a crystal with a gap a charged one may cost less.", "The remaining notes are on the crystal's structure and ground state.", "The gap in r²SCAN is typically 20 to 30% too narrow, by our tests."], "caution": "Some of these results are doubtful; see the notes after them.", "values": {"formation_energy_with_its_atom_put_in_its_element_eV": 6.47, "element_as": "trigonal Se (space group P3_121)", "change_of_net_moment_muB": 0.0}, "structure": {"cell": {"a": 7.204, "b": 14.414, "c": 6.376}, "sites": [["Ca", "8f", 0, 0.1247, 0.1204], ["Se", "8f", 0, 0.1233, 0.6165], ["O", "8f", 0, 0.0389, 0.7899], ["O", "8f", 0, 0.2184, 0.759], ["O", "16g", 0.1786, 0.1192, 0.4563]], "relaxed_in": "r²SCAN", "starting_structure": "a calculated one from the Materials Project"}, "ground_state": {"method": "r²SCAN", "program": "dft", "energy_above_hull_meV_per_atom": 0, "magnetic_order": "none"}, "notes_on_the_results": {"notes": ["With no atom moved, it would take 16.88 eV in a run without spin, and perhaps far less with spin.", "Relaxing moves the nearest atoms: 4 O by 0.03 to 0.32 Å inwards. That counts only the distance from the site, and the whole move is up to 2.59 Å. The distances that shorten by 0.4 Å or more, to under 3.6 Å, are 2 O–O from 2.73 to 1.34 Å, 1 Ca–O from 4.97 to 2.48 Å, 2 Ca–O from 4.58 to 3.21 Å, 1 Ca–O from 4.29 to 3.33 Å, 1 Ca–O from 4.44 to 3.33 Å, 1 O–O from 2.59 to 1.85 Å and 10 more, which may include new bonds.", "The crystal's gap in r²SCAN is 4.56 eV, and the vacancy leaves 2.0 electrons in it, about 1.1 eV above the valence band, and 2.0 electrons in it, about 2.1 eV above the valence band, and 2.0 electrons in it, about 2.9 eV above the valence band, and 2.0 empty states in it, about 4.2 eV above the valence band.", "A learned potential (PET-OMat) gave DFT its first guess. It also pushed the atoms around this vacancy to look for other minima, and the lowest that it reached in that way led DFT to the form that counts. Such a search can miss a still lower one. Eight further starting structures for DFT had a new bond or two between the vacancy's anions, or one anion moved into the empty site. Those gave no clearly lower form. Also relaxed: the same site from the undistorted crystal, 0.10 eV higher (its largest move is O's 1.97 Å, its shortest new contact is O–O at 1.35 Å and its highest filled level lies about 2.4 eV above the valence band); the same site from a starting structure with bonded anions, 0.14 eV higher (its largest move is O's 1.75 Å, its shortest new contact is O–O at 1.34 Å and its highest filled level lies about 2.7 eV above the valence band); the same site from a starting structure with bonded anions, 0.43 eV higher (its largest move is O's 1.73 Å, its shortest new contact is O–O at 1.41 Å and its highest filled level lies about 2.2 eV above the valence band); the same site from a starting structure with an anion in the empty site, 0.97 eV higher; the same site from a starting structure with an anion in the empty site, 1.14 eV higher."]}, "run_times": {"this_property": ["The learned potential PET-OMat, relaxations of a supercell with a vacancy (95 atoms, 1 defect position): 1.7 min on 16 vCPUs (Intel Xeon).", "r²SCAN relaxation in a fixed cell, 11 runs (9 k-points): from 52 s (95 atoms, 10 steps) to 4.0 min (95 atoms, 22 steps) on 16 vCPUs (AMD EPYC), summing to 26 min.", "r²SCAN single point, 25 runs: from 16 s (24 atoms, 64 k-points) to 87 s (95 atoms, 9 k-points, spin-polarised) on 16 vCPUs (AMD EPYC), summing to 26 min.", "r²SCAN single point (24 atoms, 36 k-points): 16 s on 4 vCPUs (AMD EPYC).", "Together these used 14 vCPU-hours.", "Its runs, timed or not, include those on the perfect crystal, but not any shared ones behind its element's energy."]}}